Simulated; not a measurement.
{"formula": "NbMn3Pt12", "space_group": "P4/mmm", "property": "magnetic ground state among collinear orders", "method": {"name": "r²SCAN", "program": "dft", "known_error": "On metals of V to Ni other than oxides and halides in our tests, it told rightly whether a magnet has a net moment or is an antiferromagnet in 82 of 96, made strong magnets' net moments 14% too large on average, and gave moments to 13 of 22 that have no magnetic order. Its competing phases and elements may have used any of our builds. Put on one zero, their energies agreed within 0.13 meV per atom in nine of ten, but about one magnetic run in fifty ended in another state."}, "notes": ["The moments are spins alone, and a site's is that within a sphere whose radius is about 0.4 of its atom's shortest bond.", "A label such as Mn1 counts that element's sites, in the structure's order.", "The values with spin–orbit coupling rest on a further run, with no atom moved and the spins started along c. All the others leave it out.", "Plain r²SCAN's moments in the antiferromagnetic metals that we tested were about right where the measured ones are large, but 1 to 2 μB too high where those are about 2 μB or less. Plain r²SCAN also gives moments, small or large, to many metals that have no magnetic order."], "caution": "Some of these results are doubtful; see the notes after them.", "values": {"magnetic_order": "antiferromagnetic", "kind_of_order_is_decided_in_this_method": false, "net_moment_μB_per_formula_unit": 0.0, "site_moments_μB": {"Mn1": [4.07, -4.07], "Mn2": [4.14, -4.14], "Pt2": [0.26, -0.26], "Pt3": [0.17, -0.17], "Pt4": [0.08, -0.08], "Pt5": [0.23, -0.23]}, "with_spin_orbit": {"sizes_of_spin_moments_μB": {"Mn": 4.1, "Pt": {"from": 0.0, "to": 0.23}}}, "without_it_on_the_same_k_points": {"sizes_of_spin_moments_μB": {"Mn": 4.11, "Pt": {"from": 0.0, "to": 0.25}}}, "list_of_orders": [{"order": "the ground state's order (spins opposed in none of the Mn1–Mn2 pairs at 3.84 Å, none of the Mn1–Mn1 pairs at 3.93 Å and all of the Mn2–Mn2 pairs at 7.98 Å)", "energy_meV_per_magnetic_atom": -1.1}, {"order": "parallel spins", "energy_meV_per_magnetic_atom": 0}, {"order": "spins opposed in half of the Mn1–Mn2 pairs at 3.84 Å, none of the Mn1–Mn1 pairs at 3.93 Å and all of the Mn2–Mn2 pairs at 7.98 Å", "energy_meV_per_magnetic_atom": 19.2}, {"order": "spins opposed in all of the Mn1–Mn2 pairs at 3.84 Å, none of the Mn1–Mn1 pairs at 3.93 Å and none of the Mn2–Mn2 pairs at 7.98 Å", "energy_meV_per_magnetic_atom": 22}]}, "structure": {"cell": {"a": 3.935, "c": 15.657}, "sites": [["Nb", "1a", 0, 0, 0], ["Mn", "1b", 0, 0, 0.5], ["Mn", "2g", 0, 0, 0.2548], ["Pt", "1c", 0.5, 0.5, 0], ["Pt", "1d", 0.5, 0.5, 0.5], ["Pt", "2h", 0.5, 0.5, 0.2506], ["Pt", "4i", 0, 0.5, 0.1245], ["Pt", "4i", 0, 0.5, 0.376]], "relaxed_in": "r²SCAN", "starting_structure": "a calculated one from the Alexandria database"}, "ground_state": {"method": "r²SCAN", "program": "dft", "energy_above_hull_meV_per_atom": 4}, "notes_on_the_results": {"notes": ["By their coarse meshes of k-points, the list's energies can be several meV off.", "The magnetic order is undecided, since the lowest states are too close to rank with confidence. One of them has a net moment of 14.3 μB per formula unit, and the values are for another. Spins are parallel out to 7.87 Å, and opposed in all of the Mn2–Mn2 pairs at 7.98 Å and in none at 8.63 Å. The spins form (001) layers 3.8 to 8.0 Å apart, three up and three down.", "This is the lowest state found from 15 collinear starts. The list's distances and energies, per Mn, are from rougher runs with fewer k-points, on the structure relaxed from parallel spins. With the full k-points, and relaxed only where that promised a gain, this state lies 0.5 meV per Mn below parallel spins. Relaxing this order promised next to no gain, so its structure is the one to which the parallel start relaxed. The list leaves out further states, from +31 up."]}}